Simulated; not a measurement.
{"formula": "Ca2AuGe", "space_group": "P2_1/m", "property": "orbital make-up of the electronic states", "method": {"name": "r²SCAN, with Löwdin's projections of the states", "program": "our DFT code", "known_error": "In our tests on 61 crystals, our DFT code and VASP agreed within 0.05 eV on a centre and 1 point on a share nine times in ten, but another choice of orbitals often changes a share by 10 to 60% of itself, and typically moves a centre by 0.1 eV, or by 0.3 for an early metal's d and 0.7 for a metal's p."}, "notes": ["Our DFT code projects the states on free atoms' orbitals, made orthogonal by Löwdin's method, and our own script averages over energy, so counts and shares are approximate.", "A shell's centre is the mean energy of the middle 80% of its filled states, over all its element's atoms, and its marks are the means around their 10% and 90% points. Its count includes its share of the bonds, so a formally empty shell has one too.", "Energies are from the Fermi level, and states are counted down to −12 eV, or −17 for Ge 4s and Ge 4p. A shell may have gaps between its marks, so its centre is a mean and needn't be a level. Weight in a distant band can pull a mark far out, and the centre too.", "Densities of states are of both spins, and are converged to about 5%, except beside narrow peaks and in dips. Those at the Fermi level are averaged over about 0.1 eV, so beside a steep edge they take in its tail.", "The rest of the states lies in shells that aren't named, such as most elements' outer s, or in no orbital, as between the atoms. Most metals' empty p shells aren't projected on, so their neighbours' counts and shares take in part of that weight.", "The empty d shell of Ca is projected on for the shares, and not for the counts.", "The d shell of Ca is wide enough to take in part of the neighbours' states, so its weight at the Fermi level can be too high.", "These states are calculated without spin–orbit coupling, which would split Au 5d."], "structure": {"cell": {"a": 5.775, "b": 4.514, "c": 8.223, "beta": 109.78}, "sites": [["Ca", "2e", 0.2071, 0.25, 0.4235], ["Ca", "2e", 0.717, 0.25, 0.9337], ["Au", "2e", 0.1559, 0.25, 0.7828], ["Ge", "2e", 0.6406, 0.25, 0.2882]], "relaxed_in": "r²SCAN", "starting_structure": "a calculated one from the Alexandria database"}, "values": {"filled_shells": {"Au 5d": {"electrons_per_atom": 9.8, "centre_eV": -4.71, "lower_mark_eV": -5.1, "upper_mark_eV": -4.0}, "Ge 4s": {"electrons_per_atom": 1.7, "centre_eV": -8.09, "lower_mark_eV": -9.0, "upper_mark_eV": -3.5}, "Ge 4p": {"electrons_per_atom": 4.0, "centre_eV": -1.75, "lower_mark_eV": -4.9, "upper_mark_eV": -0.4}}, "states_at_the_fermi_level_per_eV_per_atom": 0.46, "mean_states_per_eV_per_atom_in_ranges_from_the_fermi_level": {"−1.5 to 0 eV": 0.59, "−0.3 to 0 eV": 0.44, "0 to 0.3 eV": 0.54, "0 to 1.5 eV": 0.4}, "shares_at_the_fermi_level_percent": {"Ge 4p": 38, "Ca 3d": 33, "Au 5d": 3, "Ge 4s": 1, "the rest": 25}, "states_at_the_fermi_level_per_eV_per_atom_of_its_element": {"Ca 3d": 0.3, "Au 5d": 0.054, "Ge 4s": 0.023, "Ge 4p": 0.71}}, "ground_state": {"method": "r²SCAN", "program": "our DFT code", "energy_above_hull_meV_per_atom": 50, "magnetic_order": "none"}, "notes_on_the_results": {"notes": ["Within 1.5 eV of the Fermi level the density of states, per eV and atom and averaged over about 0.1 eV, is highest (0.87) at −0.70 eV. It stays above half of that from −1.23 to −0.12 eV. Within 1.5 eV of the Fermi level it is lowest (0.17) at +0.70 eV."]}, "run_times": {"this_property": ["Our DFT code, r²SCAN single point with density of states, 2 runs (8 atoms, 280 k-points, 1,620-point k-mesh for the density of states): 35 s each on 16 vCPUs (AMD EPYC).", "Of these, the runs added for the analysis of the shells (methods run: r²SCAN) used 9.3 vCPU-minutes.", "Of these, the runs added for the analysis of the Fermi level (methods run: r²SCAN) used 9.3 vCPU-minutes.", "A calculation may also rest on runs that weren't added for it."]}}